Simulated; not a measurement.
{"fragment": "CHNH", "formula": "CH2N", "face": "Mo(321)", "about": "Part of a network of reactions for the thermal atomic layer deposition of Mo on itself. The slab was cut from the crystal at rev-vdW-DF2's lattice (a = 3.149 Å), and is 8.2 Å thick, with its lowest 45% of atoms held. It has narrow (110) terraces, between close-packed steps. In rev-vdW-DF2's tests of this slab with Cl, CO and an adatom, a finer k-mesh than the energies' moved an energy of adsorption by up to 0.02 eV (0.9%), a wider cell (where the site was the same) by 0.010 eV (0.5%), and more held layers by 0.007 eV (0.4%), where the percentages are of those energies' mean size.", "method": "Plane-wave PAW DFT. rev-vdW-DF2 made the structures and vibrations, from starts that learned potentials proposed, and r²SCAN+rVV10, optB88-vdW and RPBE are single points on those structures. optB88-vdW is close kin to rev-vdW-DF2, so their agreement shows little, and RPBE has no dispersion, so it binds large fragments too weakly. A star marks what is adsorbed. Each fragment is alone in its cell on a clean face, where a film that grows is crowded and rough. Energies are electronic, with no zero-point energy unless they say so. The slab is Mo66, with its lowest 30 atoms held, in a cell of 1.11 nm² by 25 Å, with a dipole correction. Its k-mesh is 2×2 shifted for structures and 3×3 for energies, which are extrapolated from a Gaussian smearing of 0.2 eV. Each energy had a search for lower electronic states. rev-vdW-DF2's also tested for a magnet, and the other methods have spin only where it found one. Free molecules and solids were relaxed in rev-vdW-DF2 too, in cells and meshes of their own, and each method has one cutoff for them and the slab. Atoms count as bonded within 1.22 times the sum of their covalent radii plus 0.1 Å, and hollows of different stacking aren't told apart. Wavenumbers are with the slab held still, so by the reduced mass the stretch of a bond to one of its atoms is too low, by up to about half where that atom is much the lighter.", "search": "The learned potential PET-MAD relaxed 40 starts, which were made by docking it at random sites. It then tried 16 changes to the lowest. Another learned potential relaxed 96 more starts. DFT relaxed 5 of the proposed structures.", "known_errors": ["Against 9 binding energies of H, O and small molecules on Ru, Rh and Ir, derived from measurements, the mean absolute error was 0.33 eV (29% of the mean size) in rev-vdW-DF2, 0.49 (43%) in r²SCAN+rVV10, 0.33 (29%) in optB88-vdW and 0.29 (25%) in RPBE. In rev-vdW-DF2, all of them were too strong. RPBE's error is mostly that of NH₃ and two alkanes, which it binds too weakly or not at all. In rev-vdW-DF2, 7 differences between them of over 0.2 eV (0.61 on average) were 25% off, and 100% had the right sign. So rev-vdW-DF2 missed our pass mark (0.2 eV and 25%, with differences under 50% off and 85% right in sign). Trends between faces are barely tested. No measured case had a halogen, a precursor or a large ligand, or was on Mo or a compound.", "A random 75 early fragments were searched again, about three times as hard and from another seed. In rev-vdW-DF2 that found a state over 0.1 eV lower (3% of a mean formation energy) in 6 of them, by at most 0.8 eV. The larger ones among them had had about 50 to 65 starts on PET-MAD, where later ones have 112."], "first_starts_that_became_something_else_on_PET-MAD": {"CNH* + H*": 1}, "formation_energy_eV": {"reaction": "CH4(g) + NH3(g) → CHNH* + 2.5 H2(g)", "rev-vdW-DF2": 0.04, "r²SCAN+rVV10": 0.07, "optB88-vdW": 0.08, "RPBE": 0.87, "range": "0.83 eV, 313% of their mean size (0.04 eV without RPBE)", "signs": "agree"}, "in_rev-vdW-DF2": {"bonded": "C to 3 Mo; N to 3 Mo", "bonds_to_the_slab_Å": {"C1–Mo(s)": [2.16, 2.32, 2.32], "N3–Mo(s)": [2.17, 2.29, 2.39]}, "own_bonds_Å": {"C1–H2": 1.1, "C1–N3": 1.42, "N3–H4": 1.03}, "bader_charge_e": -1.03, "bader_charges_e": {"C1": -0.24, "H2": 0.05, "N3": -1.21, "H4": 0.37}, "work_function_eV": {"clean": 4.45, "with_it": 4.02}, "d_band_centre_of_the_bonded_atoms_when_clean_eV": -0.18, "largest_move_of_a_slab_atom_Å": 0.08, "wavenumbers_cm-1": "173 265 274 392 485 688 778 997 1091 1261 2945 3295", "poses_and_their_eV_above_it_on_the_structures_mesh": [["C to 3 Mo; N to 3 Mo", 0.0], ["C to 3 Mo; N to 3 Mo", 0.04], ["C to 3 Mo; N to 2 Mo", 0.08], ["C to 4 Mo; H to 1 Mo; N to 2 Mo", 0.2], ["C to 4 Mo; N to 3 Mo", 0.25]], "structure_Å": "C1 0.00 0.00 1.04; H2 -0.13 -0.63 1.94; N3 -0.21 1.38 1.29; H4 -0.47 1.58 2.27; Mo(s) -1.40 0.71 -0.67; Mo(s) 0.66 -1.13 -0.68; Mo(s) 1.70 1.21 0.03; Mo(s) -0.40 3.14 0.02"}, "run_times": ["a search for a fragment's poses with the learned potential PET-MAD (70 atoms): 158 s on 16 vCPUs (Intel Xeon).", "relaxations with a learned potential, and not DFT (70 atoms): 16 s on one shared H100.", "rev-vdW-DF2 relaxation of a slab, 6 runs (66 to 70 atoms): 29 to 254 s each on 16 vCPUs (AMD EPYC, Intel Xeon).", "rev-vdW-DF2 single point on a slab, with a search for lower electronic states, 3 runs (66 to 70 atoms): 16 to 394 s each on 16 vCPUs (AMD EPYC).", "r²SCAN+rVV10 single point on a slab, with a search for lower electronic states, 2 runs (66 to 70 atoms): 117 to 215 s each on 16 vCPUs (AMD EPYC).", "optB88-vdW single point on a slab, with a search for lower electronic states, 2 runs (66 to 70 atoms): 36 to 71 s each on 16 vCPUs (AMD EPYC).", "RPBE single point on a slab, with a search for lower electronic states, 2 runs (66 to 70 atoms): 34 to 76 s each on 16 vCPUs (AMD EPYC).", "rev-vdW-DF2 force constants of an adsorbate by finite differences in the DFT code (70 atoms): 356 s on 16 vCPUs (AMD EPYC)."]}